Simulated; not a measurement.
{"formula": "La2Ir2Ge2C", "space_group": "C2/m", "property": "plasma frequency and Fermi velocity", "method": {"name": "r²SCAN", "program": "The DFT code and BoltzTraP2 26.3.1", "known_error": "In our tests on 28 metals, its plasma frequencies missed the measured ones by 13% in the median and were mostly too high, most of all in the magnets Fe and FeSn, at 1.7 and 2.6 times the measured."}, "notes": ["BoltzTraP2 interpolated the bands from 418 irreducible k-points. The sums over the Fermi surface are at 300 K, without spin–orbit coupling. The plasma frequency is Drude's, unscreened. All electrons are taken to have one mean free path λ, which isn't calculated. Correlations that make electrons heavier are left out."], "structure": {"cell": {"a": 11.458, "b": 4.184, "c": 7.274, "beta": 127.48}, "sites": [["La", "4i", 0.4372, 0, 0.6954], ["Ir", "4i", 0.1868, 0, 0.0695], ["Ge", "4i", 0.1736, 0, 0.7135], ["C", "2a", 0, 0, 0]], "relaxed_in": "r²SCAN", "starting_structure": "a calculated one from the Alexandria database"}, "values": {"plasma_frequency_eV": 3.06, "rms_fermi_velocity_1e5_m_per_s": 3.38, "resistivity_times_mean_free_path_1e-16_ohm_m2": 19.7, "lowest_plasma_frequency_eV": 2.36, "highest_plasma_frequency_eV": 3.55, "resistivity_times_mean_free_path_along_best_axis_1e-16_ohm_m2": 16.5, "resistivity_times_mean_free_path_along_worst_axis_1e-16_ohm_m2": 27.8}, "ground_state": {"method": "r²SCAN", "program": "dft", "energy_above_hull_meV_per_atom": 5, "magnetic_order": "none"}, "notes_on_the_results": {"notes": ["The plasma frequency is 3.55 eV along b, 3.14 at 3° from the normal to the bc plane and 2.36 at 3° from c, with a root mean square of 3.06. On their own k-mesh, these sums have 0.62 states per eV and atom at the Fermi level.", "The resistivity times λ is 16.5 × 10⁻¹⁶ Ω m² along b, 18.1 at 11° from the normal to the bc plane and 27.8 at 11° from c, with a harmonic mean of 19.7."]}, "run_times": {"this_property": ["r²SCAN single point with band energies, 3 runs (7 atoms, 360 k-points): from 10 s (bands at 164 k-points) to 18 s (bands at 418 k-points) on 16 vCPUs (AMD EPYC), summing to 43 s.", "BoltzTraP2, band interpolation and Boltzmann transport, 2 runs (7 atoms, 4 bands): 3 s (164 irreducible k-points) and 4 s (418 irreducible k-points) on 4 vCPUs (AMD EPYC).", "Together these used 12 vCPU-minutes."]}}